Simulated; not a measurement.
{"material": "amorphous SiO₂/largely crystalline HfO₂ with an oxide layer of 75% Zr and 25% Y", "family": "dipole layers between amorphous silica and largely crystalline hafnia", "design": {"dopant": "Y", "codopant": "Zr", "share": 75}, "added_cations_1e14_per_cm2": {"Y": 1.81, "Zr": 5.44}, "method": "Learned potentials made this structure. NEP89 quenched the two films, and PET-MAD relaxed them, and then, with every mass set to 25 u, melted the middle of the stack at 5000 K, held it at 3200 K for 4.5 ps, cooled it to 1400 K in 9 ps and then to 100 K, and relaxed it. r²SCAN at 500 eV (PAW, Γ point, dipole correction) then relaxed it for up to 12 steps, towards 0.12 eV/Å. Atoms tagged 0 stayed where the potentials put them, and those tagged 2 moved as one body. The undoped stacks' and crystalline oxides' values were calculated beforehand in the DFT code, with the same PAW files. A threshold shift is the vacuum step of a blank, which is the same stack with a layer of HfO₂, less this stack's.", "check_against_measurements": "This method missed its check: for six elements, differences between mean shifts were 0.32 V off, where 0.25 was allowed and predicting no change gives 0.44. That supports a large change's direction, and not its size. The other quantities are unchecked. Measured with Y alone, in other stacks: −0.14 V for 0.1 nm of its oxide, and −0.22 V for 0.7 nm (Zheng et al., IEEE Transactions on Electron Devices, 2022). No measured shift was compared for Zr.", "limits": "There is no silicon channel, gate metal or fixed charge, and the layer was put at the interface by hand. The potentials have no explicit long-range electrostatics. PET-MAD's energies favour large dipoles more than r²SCAN's do, so it probably exaggerates differences between layers. The slab's free faces can set its gap. The melt's height is fixed by an assumed volume for each oxide, which the added thickness mostly repeats.", "note": "This is one small glass. Its step scatters from glass to glass by 0.6 to 1.2 V, depending on the layer, so only the mean of many is a prediction. A state's shares are as the DFT code divides it among the atoms, and another division would give other shares.", "zero_of_the_shifts": "The blank only adds HfO₂ to HfO₂, which should shift nothing, yet its vacuum step lies 0.26 ± 0.05 V from that of the stack with no layer, for an unknown cause. So the zero of these shifts is unsure by about that much, and those from the blank were mostly more negative than the measured ones. This layer's mean shift is negative from the blank and positive from the stack with no layer, so the calculation doesn't show which way it moves a threshold.", "threshold_shift_of_all_cells_V": {"mean": -0.12, "standard_error": 0.061, "cells": 127, "mean_from_the_stack_with_no_layer": 0.141}, "r2SCAN": {"vacuum_step_hafnia_less_silica_eV": -0.858, "slab_gap_eV": 3.686, "highest_filled_state_shares": {"Si": 0.0, "O": 0.95, "Hf": 0.05, "Zr": 0.0, "Y": 0.0}, "lowest_empty_state_shares": {"Si": 0.02, "O": 0.37, "Hf": 0.18, "Zr": 0.42, "Y": 0.01}, "threshold_shift_V": -0.758, "largest_force_left_eV_per_angstrom": 0.106, "dopants": {"Y": {"effective_coordination_number": 4.43, "oxygen_bond_angstrom": 2.223, "share_of_its_oxygens_on_Si": 0.67, "share_of_its_oxygens_on_Hf": 0.44}, "Zr": {"effective_coordination_number": 4.71, "oxygen_bond_angstrom": 2.049, "share_of_its_oxygens_on_Si": 0.3, "share_of_its_oxygens_on_Hf": 0.67}}, "Si_O_Si_bridges": 42, "oxygens_on_one_Si": 12, "O_O_bonds": 0}, "structure_from_the_learned_potentials": {"cell_angstrom": [10.5, 10.5, 29.0], "elements": "Si O Si O O O O O O Si O O O O Si Si O Si O Si O O O O Si O Si Si O O Si O O Si Si Si O O O Si O Si O O O Si Si Si Si O O O O O O O O O O O Si Si O O Si O O Si O O O O Hf O O O O O O O O O O O Hf Hf Hf O Hf O O O O O Hf Hf O O Hf O Hf O O O Hf O O O O Hf Hf O O Hf O O O O Hf Hf O O Hf Hf O O Hf O O Hf O O O Hf Hf O O O Hf O Hf O Hf O Zr Zr Zr Zr O O O O Y Zr Zr O O O O O O O O O Y O O", "tags": "11101010110010101110000110000110000010011010110111100110111000100001110011112122211211121222111221212222121122212221211121121112211112211221222211111111111111111111111", "positions_angstrom": [[2.104, 1.877, 13.45], [9.535, 2.563, 10.768], [2.87, 6.351, 13.027], [9.895, 1.526, 6.111], [5.523, 0.951, 11.791], [2.95, 8.216, 5.388], [0.14, 9.095, 14.538], [3.954, 6.67, 8.813], [7.894, 2.258, 12.791], [2.165, 0.105, 9.716], [7.539, 0.433, 5.342], [5.524, 9.154, 5.313], [4.379, 6.761, 12.793], [8.316, 4.594, 7.754], [9.448, 8.544, 11.226], [4.426, 3.384, 8.636], [3.233, 2.377, 12.396], [7.219, 4.403, 8.935], [1.291, 3.669, 10.535], [0.412, 2.685, 6.653], [1.203, 8.597, 7.3], [1.874, 0.763, 8.278], [1.94, 2.366, 6.237], [7.447, 5.773, 9.783], [8.431, 5.887, 11.049], [10.326, 4.081, 6.088], [7.068, 9.426, 5.784], [8.041, 10.284, 8.383], [0.317, 2.795, 8.282], [5.108, 8.693, 10.251], [0.389, 7.767, 13.627], [9.375, 7.399, 7.334], [2.1, 6.208, 6.883], [9.219, 7.242, 5.716], [4.06, 9.236, 6.043], [2.875, 1.327, 7.088], [0.901, 0.93, 10.416], [3.12, 4.274, 8.308], [8.546, 5.795, 5.391], [8.167, 3.114, 11.442], [5.251, 1.775, 15.232], [1.636, 7.568, 6.11], [8.239, 7.432, 11.53], [5.764, 4.244, 8.283], [7.285, 3.219, 10.069], [4.228, 1.791, 11.249], [8.265, 1.59, 6.219], [4.013, 8.322, 9.097], [1.04, 5.273, 10.631], [4.523, 3.002, 10.217], [7.48, 10.137, 9.863], [0.289, 7.352, 5.184], [3.415, 0.221, 6.044], [9.997, 5.626, 10.812], [2.55, 9.01, 9.602], [9.588, 9.929, 8.047], [8.125, 4.654, 12.065], [3.482, 0.659, 10.404], [8.714, 9.813, 11.979], [7.849, 1.303, 7.798], [10.303, 8.498, 8.097], [2.657, 5.803, 8.357], [1.378, 6.028, 9.267], [7.112, 9.356, 7.416], [8.732, 4.411, 6.21], [4.313, 8.902, 7.594], [8.168, 8.371, 5.182], [0.387, 2.446, 9.898], [1.989, 5.921, 11.749], [10.052, 8.298, 9.73], [4.19, 2.051, 7.734], [7.878, 3.098, 5.717], [3.328, 1.917, 16.445], [6.035, 0.894, 18.006], [4.304, 3.032, 19.414], [2.653, 8.704, 18.248], [0.974, 4.217, 23.817], [1.437, 0.264, 16.262], [4.476, 4.218, 23.817], [0.975, 9.466, 23.818], [9.727, 1.808, 21.808], [4.507, 0.48, 20.158], [4.173, 3.798, 16.682], [7.975, 9.465, 23.817], [6.033, 10.32, 15.273], [1.017, 4.679, 18.374], [6.389, 7.103, 19.718], [4.477, 9.466, 23.817], [2.96, 7.153, 19.564], [6.226, 9.783, 21.998], [6.224, 1.81, 21.808], [9.727, 9.783, 21.997], [7.739, 0.863, 15.026], [6.09, 9.106, 13.622], [3.066, 5.283, 16.014], [2.725, 8.316, 23.388], [4.472, 7.026, 23.755], [2.806, 5.768, 18.076], [9.726, 3.066, 23.39], [6.687, 3.896, 16.687], [4.476, 5.651, 22.287], [7.978, 4.217, 23.818], [7.978, 7.024, 23.758], [4.477, 1.776, 23.764], [8.049, 5.368, 16.706], [2.725, 4.535, 21.999], [4.765, 8.336, 19.557], [5.984, 4.688, 14.102], [9.726, 4.53, 21.995], [6.226, 3.066, 23.391], [9.726, 8.315, 23.388], [7.692, 0.562, 20.06], [0.976, 7.024, 23.761], [4.477, 0.404, 22.292], [2.72, 7.062, 21.804], [4.608, 5.835, 20.014], [0.976, 1.775, 23.763], [2.57, 5.128, 14.053], [5.338, 4.43, 18.334], [9.635, 7.026, 19.676], [2.728, 1.813, 21.809], [2.34, 0.264, 13.556], [7.805, 10.141, 18.295], [2.726, 3.068, 23.392], [1.058, 6.186, 19.987], [1.163, 0.572, 20.043], [2.469, 2.155, 19.71], [6.227, 4.534, 21.999], [6.227, 7.059, 21.806], [6.086, 1.862, 19.786], [7.968, 5.956, 20.26], [3.011, 0.803, 18.149], [7.49, 6.71, 15.428], [7.977, 0.401, 22.29], [0.975, 5.653, 22.288], [2.352, 2.616, 14.881], [7.942, 8.333, 19.204], [7.976, 1.774, 23.76], [0.977, 0.403, 22.291], [1.076, 5.021, 16.27], [7.978, 5.65, 22.288], [9.729, 7.059, 21.806], [6.226, 8.316, 23.387], [2.727, 9.787, 22.0], [6.359, 9.681, 11.464], [0.897, 10.18, 18.275], [4.47, 9.886, 18.293], [2.248, 9.547, 15.053], [0.265, 8.243, 12.092], [1.949, 2.94, 17.707], [2.081, 7.657, 13.8], [6.452, 6.123, 17.975], [0.248, 4.34, 14.408], [5.804, 6.658, 14.335], [6.854, 3.049, 14.821], [1.113, 3.546, 19.975], [9.53, 0.175, 17.669], [6.358, 9.258, 16.956], [8.786, 3.999, 15.311], [10.245, 6.359, 13.914], [0.506, 2.198, 13.28], [6.816, 3.585, 19.239], [0.127, 8.507, 18.926], [9.622, 5.615, 18.11], [9.373, 0.622, 13.604], [4.321, 6.78, 15.64], [4.002, 10.182, 16.001]]}, "structure_after_r2SCAN": {"cell_angstrom": [10.5, 10.5, 29.0], "elements": "Si O Si O O O O O O Si O O O O Si Si O Si O Si O O O O Si O Si Si O O Si O O Si Si Si O O O Si O Si O O O Si Si Si Si O O O O O O O O O O O Si Si O O Si O O Si O O O O Hf O O O O O O O O O O O Hf Hf Hf O Hf O O O O O Hf Hf O O Hf O Hf O O O Hf O O O O Hf Hf O O Hf O O O O Hf Hf O O Hf Hf O O Hf O O Hf O O O Hf Hf O O O Hf O Hf O Hf O Zr Zr Zr Zr O O O O Y Zr Zr O O O O O O O O O Y O O", "tags": "11101010110010101110000110000110000010011010110111100110111000100001110011112122211211121222111221212222121122212221211121121112211112211221222211111111111111111111111", "positions_angstrom": [[2.502, 1.726, 13.518], [9.614, 2.556, 10.778], [3.114, 6.022, 12.962], [9.895, 1.526, 6.111], [5.642, 0.924, 11.686], [2.95, 8.216, 5.388], [0.541, 8.954, 14.394], [3.954, 6.67, 8.813], [8.078, 2.055, 12.759], [2.202, 0.089, 9.707], [7.539, 0.433, 5.342], [5.524, 9.154, 5.313], [4.657, 6.326, 12.75], [8.316, 4.594, 7.754], [9.631, 8.387, 11.23], [4.426, 3.384, 8.636], [3.439, 2.364, 12.379], [7.234, 4.353, 8.947], [1.413, 3.547, 10.501], [0.412, 2.685, 6.653], [1.203, 8.597, 7.3], [1.874, 0.763, 8.278], [1.94, 2.366, 6.237], [7.538, 5.69, 9.829], [8.536, 5.758, 11.09], [10.326, 4.081, 6.088], [7.068, 9.426, 5.784], [8.041, 10.284, 8.383], [0.317, 2.795, 8.282], [5.127, 8.662, 10.237], [0.683, 7.566, 13.558], [9.375, 7.399, 7.334], [2.1, 6.208, 6.883], [9.219, 7.242, 5.716], [4.06, 9.236, 6.043], [2.875, 1.327, 7.088], [0.919, 0.858, 10.418], [3.12, 4.274, 8.308], [8.546, 5.795, 5.391], [8.21, 3.001, 11.448], [5.593, 1.175, 15.268], [1.636, 7.568, 6.11], [8.413, 7.302, 11.564], [5.764, 4.244, 8.283], [7.335, 3.143, 10.063], [4.35, 1.763, 11.189], [8.265, 1.59, 6.219], [4.028, 8.313, 9.093], [1.149, 5.144, 10.623], [4.584, 3.012, 10.197], [7.579, 10.107, 9.883], [0.289, 7.352, 5.184], [3.415, 0.221, 6.044], [10.107, 5.424, 10.945], [2.572, 8.998, 9.605], [9.588, 9.929, 8.047], [8.113, 4.546, 12.102], [3.524, 0.67, 10.361], [9.006, 9.694, 11.944], [7.849, 1.303, 7.798], [10.303, 8.498, 8.097], [2.657, 5.803, 8.357], [1.361, 5.959, 9.264], [7.112, 9.356, 7.416], [8.732, 4.411, 6.21], [4.313, 8.902, 7.594], [8.168, 8.371, 5.182], [0.436, 2.382, 9.88], [2.217, 5.753, 11.65], [10.143, 8.219, 9.702], [4.19, 2.051, 7.734], [7.878, 3.098, 5.717], [3.744, 1.288, 16.461], [6.517, 0.246, 17.915], [4.773, 2.369, 19.448], [3.08, 8.114, 18.262], [1.484, 3.556, 23.737], [1.974, -0.118, 16.194], [4.985, 3.557, 23.737], [1.485, 8.806, 23.738], [10.237, 1.147, 21.728], [5.075, -0.235, 20.086], [4.611, 3.109, 16.767], [8.485, 8.804, 23.737], [6.44, 9.801, 15.254], [1.407, 4.104, 18.301], [6.875, 6.472, 19.661], [4.986, 8.805, 23.738], [3.432, 6.487, 19.45], [6.736, 9.122, 21.918], [6.734, 1.149, 21.728], [10.236, 9.122, 21.917], [8.104, 0.453, 14.946], [6.328, 9.017, 13.424], [3.385, 4.42, 15.87], [3.234, 7.655, 23.308], [4.982, 6.365, 23.675], [3.223, 5.11, 17.955], [10.236, 2.405, 23.31], [7.081, 3.331, 16.63], [4.986, 4.99, 22.207], [8.487, 3.556, 23.738], [8.488, 6.364, 23.678], [4.987, 1.115, 23.685], [8.389, 4.826, 16.645], [3.235, 3.874, 21.919], [5.233, 7.654, 19.44], [6.007, 3.862, 14.009], [10.236, 3.869, 21.915], [6.736, 2.405, 23.311], [10.236, 7.654, 23.309], [8.207, -0.079, 19.96], [1.485, 6.363, 23.682], [4.987, -0.257, 22.212], [3.23, 6.401, 21.724], [5.082, 5.172, 19.944], [1.486, 1.114, 23.684], [2.716, 4.795, 13.93], [5.743, 3.802, 18.332], [10.09, 6.455, 19.594], [3.237, 1.152, 21.73], [2.869, 0.129, 13.544], [8.318, 9.517, 18.187], [3.235, 2.407, 23.312], [1.517, 5.639, 19.86], [1.62, -0.013, 19.974], [2.887, 1.618, 19.684], [6.737, 3.873, 21.92], [6.736, 6.398, 21.726], [6.594, 1.207, 19.707], [8.464, 5.333, 20.18], [3.5, 0.211, 18.16], [7.73, 6.021, 15.254], [8.487, -0.26, 22.21], [1.485, 4.992, 22.208], [2.912, 2.392, 14.944], [8.381, 7.714, 19.13], [8.485, 1.114, 23.68], [1.487, -0.258, 22.211], [1.394, 4.421, 16.195], [8.488, 4.989, 22.208], [10.239, 6.398, 21.726], [6.735, 7.655, 23.308], [3.236, 9.126, 21.921], [6.42, 9.616, 11.441], [1.364, 9.62, 18.202], [4.933, 9.251, 18.266], [2.696, 9.222, 14.861], [0.475, 7.971, 12.014], [2.342, 2.341, 17.685], [2.384, 7.383, 13.689], [6.868, 5.508, 17.92], [0.455, 4.131, 14.292], [6.05, 5.774, 14.213], [7.187, 2.446, 14.819], [1.571, 3.034, 19.955], [10.013, -0.354, 17.539], [6.918, 8.639, 16.825], [9.108, 3.505, 15.194], [10.508, 6.211, 13.982], [0.896, 1.973, 13.398], [7.275, 2.937, 19.14], [0.491, 7.983, 18.794], [10.026, 5.086, 18.007], [9.737, 0.407, 13.544], [4.656, 5.918, 15.57], [4.434, 9.513, 15.952]]}, "run_times": ["melt and quench of 2 cells with the learned potential PET-MAD, 64 runs (167 atoms): 2,131 to 6,857 s each on 4 vCPUs (AMD EPYC, Intel Xeon).", "r²SCAN relaxation, 127 runs (167 atoms): 118 to 1,053 s each on 16 vCPUs (AMD EPYC, Intel Xeon).", "HSE06 single point, 4 runs (167 atoms): 379 to 1,100 s each on 16 vCPUs (AMD EPYC)."]}